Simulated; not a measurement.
{"formula": "AgZnFeF6", "space_group": "P-31c", "property": "lattice thermal conductivity", "of": {"temperature_K": 600}, "method": {"name": "the phonons' Boltzmann equation with three-phonon, four-phonon and isotope scattering but none by spins, and wave-like tunnelling between branches, on forces from r²SCAN+U", "program": "The DFT code, phono3py 4.13 and FourPhonon 1.3, with our own scripts for the force constants", "known_error": "In our tests near 300 K, some in PBEsol, crystals that were too anharmonic for this method or had imaginary modes came out at 0.3 to 4 times the measured value."}, "notes": ["The crystal is taken as perfectly ordered, and any mixing of its elements on one kind of site, as in a solid solution, would usually lower the conductivity, and greatly if their masses differ widely.", "Wavevectors q are in the reciprocal axes of the conventional cell.", "The remaining notes are on the crystal's structure and ground state.", "In our tests on five chlorides and bromides, the gap in r²SCAN with a U was up to 1.5 eV too narrow. We have tested no fluoride, whose gap may be several eV too narrow.", "r²SCAN+U can choose the wrong magnetic order, or give one to a crystal that really has none."], "caution": "Some of these results are doubtful; see the notes after them.", "structure": {"cell": {"a": 5.319, "c": 10.102}, "sites": [["Ag", "2b", 0, 0, 0], ["Zn", "2c", "1/3", "2/3", 0.25], ["Fe", "2d", "2/3", "1/3", 0.25], ["F", "12i", 0.0119, 0.3786, 0.6441]], "relaxed_in": "r²SCAN+U (U = 2.5 eV on Fe)", "starting_structure": "a calculated one from the Alexandria database"}, "values": {"conductivity_W_per_m_K": null}, "ground_state": {"method": "r²SCAN+U", "program": "dft", "energy_above_hull_meV_per_atom": 31, "magnetic_order": "antiferromagnetic"}, "notes_on_the_results": {"notes": ["The conductivity isn't settled, since in displacements as large as thermal motion's at 600 K the cubic forces are 32.4% of the harmonic ones, and we trust force constants of the lattice at rest only up to 30%. The fitted force constants give no imaginary phonon.", "Its phonons' widths are on average 12.8% of their frequencies, where we trust this perturbation theory only up to 8%. The solution itself came to 1.02 W/(m K), as a mean over directions. That and the figures below may be far off, and count as no values. In our tests, crystals that were too anharmonic mostly came out at 0.4 to 0.9 times their measured conductivities, but CuI at 4 times. The force constants were fitted to the forces in 40 randomly displaced supercells, with Born charges found by perturbation theory with PBEsol+U, on the crystal as relaxed in that, with a U of 3.5 eV on Fe.", "By direction, the solution came to 1.21 W/(m K) in the plane of a and b, and 0.65 along c.", "The forces are those of the antiferromagnetic state that was calculated, at 0 K. Its spins then have less symmetry than the crystal, so the fit averages the force constants over their domains, and misses the harmonic forces by 0.8%. Heat that the spins carry is left out, and so is their scattering of phonons. That scattering would lower the lattice's part, above all where the spins are disordered. In our test at 300 K, MnF₂, MnO and MnTe, and NiO and Fe₂O₃ with a U, came out at 0.7 to 1.4 times their measured conductivities, but Cr₂O₃ at 3.4 times.", "The heat capacity is 2.90 MJ/(m³ K). In displacements as large as classical thermal motion's, the cubic forces are 32% of the harmonic ones. The strongest bonds set that figure, which says little of a loosely held atom. Over all the modes, most of which carry little heat, the phonons' widths are on average 12.8% of their frequencies. Four-phonon collisions make 29% of the scattering of those that carry the heat.", "Half of the heat is carried by phonons below 43 cm⁻¹, and nine tenths below 210, in a spectrum that reaches 525. Half is carried by free paths of over 2.3 nm, in modes that hold 1.7% of the heat capacity. Half is carried by phonons that are faster than 1.8 km/s, and half by those that live longer than 1.3 ps. These medians follow whichever modes still carry the heat, so more scattering can raise them.", "By frequency, in steps of 50 cm⁻¹ from zero, the shares of the heat are 55, 22, 6, 4, 3, 1, 1 and 2%, with 4% above 400. By branch, counted from the lowest at each wavevector, the first 6 carry 15, 22, 13, 13, 6 and 4%, and the other 48 together 28%.", "These are the 8 modes with the largest shares of the heat on this mesh of 405 wavevectors, each with its number of equivalent wavevectors, its frequency, speed and lifetime, and their joint share: branch 3 at q = (1/9, 0, 0), ×6, 39 cm⁻¹, 4.6 km/s, 2.9 ps, 5.7%; branch 4 at q = (1/9, 0, 1/5), ×12, 43 cm⁻¹, 4.2 km/s, 2.0 ps, 5.4%; branch 2 at q = (1/9, 0, 1/5), ×12, 20 cm⁻¹, 2.2 km/s, 6.8 ps, 5.2%; branch 1 at q = (1/9, 0, 1/5), ×12, 18 cm⁻¹, 1.8 km/s, 7.5 ps, 3.6%; branch 2 at q = (1/9, 0, 0), ×6, 18 cm⁻¹, 2.3 km/s, 7.1 ps, 3.4%; branch 1 at q = (1/9, 0, 0), ×6, 12 cm⁻¹, 1.4 km/s, 12 ps, 2.2%; branch 3 at q = (0, 0, 1/5), ×2, 21 cm⁻¹, 3.1 km/s, 7.5 ps, 1.9%; branch 5 at q = (1/9, 0, 2/5), ×12, 53 cm⁻¹, 3.4 km/s, 1.3 ps, 1.7%. The modes nearest Γ also stand for the longer waves that the mesh misses, so their shares, and those of the lowest frequencies, depend on the mesh. The four-phonon rates are sampled at random, so the lifetime and share of a mode that is scattered mostly that way can be far off.", "It would be 22% higher without four-phonon scattering, the same with one isotope of each element, and the same by relaxation times. Tunnelling between modes gives 50% of it, or 0.51 W/(m K), which is left out of the shares of the heat above. Our own correction for the longest sound waves, which phono3py's mesh samples poorly, gives 6% of the conductivity. In grains of 100 nm, whose walls scatter every phonon, it is 0.99 W/(m K), or 97% as much. That includes 0.51 W/(m K) of tunnelling, which was calculated again with the walls' scattering added to the modes' widths. Of the heat in those grains, tunnelling aside, half is carried below 46 cm⁻¹ and nine tenths below 229, and the lowest three branches carry 48%. With tunnelling, the conductivity within such a grain is 1.17 W/(m K) along a, 1.17 along b and 0.63 along c. Tunnelling isn't calculated again for the mean values without four-phonon scattering and with one isotope of each element, but is held at 0.51 W/(m K).", "By the fitted force constants, the lowest optical mode at Γ is 49 cm⁻¹, moving the atoms mostly perpendicular to c, with 49% of its kinetic energy on F, 28% on Zn and 23% on Fe; and the lowest mode of the waves that double the cell, at A, is 29 cm⁻¹, moving the atoms mostly perpendicular to c, with 36% of its kinetic energy on F, 27% on Ag, 21% on Zn and 17% on Fe. Under 40 cm⁻¹ the fit can be off by tens of cm⁻¹, and can hide a weak instability. A mode can be low because its atoms are heavy, so these shares needn't show which atom is held most loosely.", "At 600 K its phonons are strongly damped. Heat then also shifts their frequencies, which is left out, and can change the value by a third or more.", "A separate calculation of its harmonic spectrum, by frozen waves, found no imaginary mode at its own wavevectors."]}, "run_times": {"this_property": ["Drawing of randomly displaced supercells: 2 s on 4 vCPUs (Intel Xeon).", "r²SCAN+U single point, 44 runs (spin-polarised): from 46 s (144 atoms, 3 k-points) to 4.1 min (180 atoms, 9 k-points) on 16 vCPUs, summing to 62 min.", "PBEsol+U single point, 2 runs (36 atoms, spin-polarised): 10 s (24 k-points) and 21 s (90 k-points) on 16 vCPUs (AMD EPYC).", "PBEsol+U relaxation (36 atoms, 24 k-points, spin-polarised, 5 steps): 16 s on 16 vCPUs (AMD EPYC).", "PBEsol+U single point with band energies, 3 runs (36 atoms, 90 k-points, spin-polarised): from 24 s (bands at 10 k-points) to 47 s (bands at 55 k-points) on 16 vCPUs (AMD EPYC), summing to 1.7 min.", "PBEsol+U DFPT permittivity and Born charges with their ground state (36 atoms, 54 k-points, further k-points of its own for the field's response, spin-polarised): 2.0 min on 16 vCPUs (AMD EPYC).", "phono3py and FourPhonon, phonon Boltzmann transport with three-phonon scattering and randomly sampled four-phonon processes, after a fit of force constants to given forces (18 atoms, 405 three-phonon q-points): 4.4 min on 16 vCPUs (AMD EPYC).", "Together these used 19 vCPU-hours."]}}